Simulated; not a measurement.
{"formula": "Sr2SnO(PO4)2", "space_group": "C2/c", "property": "refractive index and optical absorption", "method": {"name": "r²SCAN by independent particles, moved to HSE06's gap, without excitons, local fields, phonons or spin–orbit coupling", "program": "dft", "known_error": "In our tests on 54 crystals with direct gaps over 1.2 eV, it missed the refractive index measured below the gap by 3% on average, while Abbe numbers were about a quarter too high, and absorption near the edge was often only half the measured."}, "notes": ["The remaining notes are on the crystal's structure and ground state.", "The gap in r²SCAN is typically 20 to 30% too narrow, by our tests."], "values": {"refractive_index_at_long_wavelengths": 1.71, "electronic_permittivity": 2.93, "refractive_index_at_589_nm": 1.73, "refractive_index_at_589_nm_by_polarisation": {"at 19° from c": 1.72, "at 50° from a": 1.73, "along b": 1.74}, "birefringence_at_long_wavelengths": 0.02, "birefringence_at_589_nm": 0.021, "abbe_number": 66, "onset_of_direct_absorption_at_1_per_μm_eV": 6.04, "onset_above_band_gap_eV": 0.48, "onset_of_direct_absorption_at_10_per_μm_eV": 6.88, "direct_absorption_at_589_nm_per_μm": 0, "efficiency_of_an_ideal_solar_cell_0.5_μm_thick_by_direct_absorption_percent": 0.0}, "structure": {"cell": {"a": 7.436, "b": 16.054, "c": 6.966, "beta": 121.38}, "sites": [["Sr", "4e", 0, 0.1251, 0.25], ["Sr", "4e", 0, 0.5398, 0.25], ["Sn", "4c", 0.25, 0.25, 0], ["P", "4e", 0, 0.337, 0.25], ["P", "4e", 0, 0.926, 0.25], ["O", "4e", 0, 0.6973, 0.25], ["O", "8f", 0.1091, 0.1324, 0.9617], ["O", "8f", 0.1113, 0.3923, 0.4586], ["O", "8f", 0.1574, 0.2765, 0.2347], ["O", "8f", 0.1688, 0.0212, 0.7497]], "relaxed_in": "r²SCAN", "starting_structure": "a guess, made by putting other elements into another crystal's structure, and relaxing or resizing it with learned potentials"}, "ground_state": {"method": "r²SCAN", "program": "dft", "energy_above_hull_meV_per_atom": 0, "magnetic_order": "none"}, "notes_on_the_results": {"notes": ["Every transition is moved up by 1.14 eV, which makes the least direct gap 5.58 eV, as in HSE06. That is also its band gap, to within 0.02 eV.", "The transition across r²SCAN's least direct gap, at Γ, is forbidden or nearly so: its Kane energy 2|p|²/m is under 0.01 eV. The first transition at that point whose mean Kane energy is 1 eV or more lies 1.33 eV higher.", "Direct absorption that is under 1 per μm, but can still matter in a thick piece, begins at the least direct gap of 5.58 eV.", "Some polarisation reaches 1 per μm at 5.73 eV, and at 6.33 eV all of them do, a spread of 0.60 eV. The first polarisation lies at 16° from a and the last at 19° from c, 61° apart.", "Up to 13 eV, the mean ε₂, smoothed, has a peak of 3.7 at 11.1 eV.", "The onsets share the error of HSE06's gap. In our tests on crystals other than halides to which it gave 4 to 6 eV, HSE06 missed 14 measured band gaps by 0.4 eV on average, nearly always too narrow, and 28 edges of absorption by as much, either way."]}, "run_times": {"this_property": ["HSE06 single point with band energies (28 atoms, 20 k-points, bands at 3 k-points): 29 s on 16 vCPUs (AMD EPYC).", "r²SCAN single point with independent-particle optics, 2 runs (28 atoms, 48 k-points): 35 s (1 k-point for the optics, 67 empty bands) and 9.9 min (99 empty bands) on 4 vCPUs (AMD EPYC).", "Together these used 50 vCPU-minutes."]}}